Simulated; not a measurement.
{"formula": "CaFePdAs2", "space_group": "I-4m2", "property": "altermagnetism and spin splitting", "method": {"name": "r²SCAN", "program": "dft", "known_error": "Its classing of a given order agreed with a second analysis for all 137 antiferromagnets in our tests, so it is as sure as the calculated order and structure."}, "notes": ["In the calculated order, spins are opposed in all of the Fe–Fe pairs at 4.16 Å and in none at 5.88 Å. The real crystal's pattern can be another.", "The remaining notes are on the crystal's structure and ground state.", "r²SCAN puts the magnetic metals Cr, Fe and Co too low in energy beside many of their compounds, so one that has been made can seem unstable, most of all where that element is among its competing phases.", "r²SCAN can give a metal moments that are too large, or that the real one lacks, and can choose the wrong order."], "structure": {"cell": {"a": 4.161, "c": 10.712}, "sites": [["Ca", "2a", 0, 0, 0], ["Fe", "2c", 0, 0.5, 0.25], ["Pd", "2d", 0, 0.5, 0.75], ["As", "4e", 0, 0, 0.3735]], "relaxed_in": "r²SCAN", "starting_structure": "a calculated one from the Open Quantum Materials Database"}, "values": {"is_altermagnet": false, "largest_spin_moment_within_a_sphere_μB": 2.79}, "ground_state": {"method": "r²SCAN", "program": "dft", "energy_above_hull_meV_per_atom": 54, "magnetic_order": "antiferromagnetic"}, "notes_on_the_results": {"notes": ["It isn't an altermagnet, since a translation takes one spin's atoms to the other's, which makes the two spins' bands the same at every k-point. None of the orders that were searched is one."]}}